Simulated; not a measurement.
{"formula": "TmIn", "space_group": "Pm-3m", "property": "relaxed structure and formation energy", "method": {"name": "r²SCAN", "program": "our DFT code", "known_error": "On compounds of trivalent lanthanides with 4f in the core in our tests, it missed measured volumes by 1.5% and five formation enthalpies by 0.1 eV per atom on average. Its competing phases and elements may have used one too. Put on one zero, their energies agreed within 0.13 meV per atom in nine of ten, but about one magnetic run in fifty ended in another state."}, "notes": ["A learned potential took the relaxation's first steps, and DFT finished it. No distortion of lower symmetry was looked for, except any that an order of spins or orbitals brings, so the crystal may be unstable against one.", "The hull is built from a list of measured and predicted phases of these elements, in the same method. Most of those were relaxed by a learned potential and then loosely by DFT, which in a few left the potential's cell as it was.", "The states at the Fermi level are averaged over about 0.1 eV.", "A real form can lie above another if it is made at high pressure or temperature. DFT can also misrank two forms, as r²SCAN puts rutile above anatase, and hcp Co above bcc.", "Tm is calculated as trivalent, with its 4f electrons held in the core, so their moment and levels are left out. Its PAW file is pslibrary's, regenerated with an added f projector that was set by agreement with VASP."], "structure": {"cell": {"a": 3.694}, "sites": [["Tm", "1a", 0, 0, 0], ["In", "1b", 0.5, 0.5, 0.5]], "relaxed_in": "r²SCAN", "before_relaxation": {"source": "a measured one from the Crystallography Open Database", "space_group": "Pm-3m", "cell": {"a": 3.739}, "sites": [["Tm", "1a", 0, 0, 0], ["In", "1b", 0.5, 0.5, 0.5]]}}, "values": {"formation_energy_eV_per_atom": -0.536, "energy_above_hull_meV_per_atom": 17, "band_gap_eV": 0.0, "states_at_fermi_level_per_eV_per_atom": 0.5, "unenhanced_sommerfeld_coefficient_mJ_per_K2_per_mol_of_atoms": 1.18, "density_g_per_cm3": 9.35, "volume_Å3_per_atom": 25.19, "magnetic_order_without_4f_moments": "none", "dimensions_of_bonding": 3, "is_polar": false, "nearest_neighbours_Å": {"Tm–In": 3.2}, "neighbours": {"Tm": "8 In at 3.20 Å and 6 Tm at 3.69 Å", "In": "8 Tm at 3.20 Å and 6 In at 3.69 Å"}, "lowest_mixture_of_other_formulas": [{"formula": "Tm5In4", "space_group": "P6_3/mcm", "share_of_atoms": 0.692, "formation_energy_eV_per_atom": -0.531, "structure_is_from": "the Materials Project"}, {"formula": "Tm3In5", "space_group": "Pnma", "share_of_atoms": 0.308, "formation_energy_eV_per_atom": -0.544, "structure_is_by_analogy": true}], "energy_above_that_mixture_meV_per_atom": -1}, "measured": ["Measured at an unlisted temperature: a = 3.739 Å (Moriarty et al., Acta Crystallographica 21, 840, 1966; COD 2310953). The relaxed volume is 3.6% smaller.", "Measured: volume 26.14 Å³/atom (diffraction)."], "notes_on_the_results": {"notes": ["The formation energy is relative to hcp Tm (with weak ferromagnetic 5d moments in r²SCAN; another order or stacking of that metal may lie slightly lower) and tetragonal In.", "The crystal lies 17 meV per atom above another structure of this formula, one built by analogy with a form of LuIn, in space group P4/mmm. That structure has a formation energy of −0.553 eV per atom and 25.1 Å³ per atom, and is listed with 2 atoms in its primitive cell. On its own mesh of k-points, that structure's gap is zero in r²SCAN.", "The relaxed crystal is itself among the listed phases, one from the Materials Project, and the Materials Project or the COD lists a sample in its space group.", "Formation energies here have false steps from one lanthanide to the next. The energy above the hull mostly cancels these steps. These calculations overstate the lanthanides' contraction. In our r²SCAN tests against measured cells, insulators' volumes were typically 2% too large with Pr or Nd and 1 to 2% too small with Dy to Tm, against 0.5% too large with Y, La or Lu.", "No lower state came from starting with parallel or opposed spins.", "In r²SCAN the crystal came out without moments, but a metal with much Tm can have a lower state with weak 5d moments, as the element has. Its formation energy, and any height above the hull, would then be slightly too high."]}, "run_times": {"relaxation_and_ground_state": ["Our DFT code, r²SCAN single point, 8 runs: from 5 s (2 atoms, 256 k-points, spin-polarised) to 11 s (4 atoms, 512 k-points, spin-polarised, light settings) on 4 vCPUs (AMD EPYC), summing to 59 s.", "Our DFT code, r²SCAN relaxation, 2 runs (2 atoms): 11 s (2,048 k-points, 7 steps) and 13 s (4,394 k-points, 6 steps) on 4 vCPUs (AMD EPYC).", "Our DFT code, r²SCAN single point with band energies (2 atoms, 864 k-points, bands at 176 k-points): 8 s on 4 vCPUs (AMD EPYC).", "Together these used 6.1 vCPU-minutes."]}}